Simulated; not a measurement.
{"formula": "Pd3SnSb", "space_group": "Cm", "property": "optical response and colour of a metal", "method": {"name": "r²SCAN", "program": "dft", "known_error": "In our tests on 21 metals, its reflectance near 633 nm missed the measured one by 4 percentage points in the median, but by 19 to 28 in copper, TiN and AuAl₂, and in an earlier test by 38 in VN."}, "notes": ["The spectrum is that of independent particles, without local fields or spin–orbit coupling. The free electrons' damping isn't calculated, but taken as 0.1 eV. The transitions between bands are smeared by 0.1 eV, and their lifetimes, which would smooth peaks and dips, are left out.", "A reflectance is a flat surface's at normal incidence, and the colour is that of its mirror reflection in daylight. They and ε are means over polarisations. The film is free-standing and has that mean ε, and the sunlight is AM1.5G. The sphere is far smaller than the wavelength, and a value for a range is a mean over photon energy.", "The lowest plasmon is taken as the first energy at which ε₁ rises through zero with an ε₂ under 2, or under 5 if that zero is sharp. The strongest peak of energy loss can lie far higher. Over 8 eV ε₁ often grazes zero, so the plasmon can be many eV wide, and another zero could have counted. Its energy hasn't been tested against measurement."], "values": {"unscreened_plasma_energy_of_free_electrons_eV": 4.85, "least_unscreened_plasma_energy_over_polarisations_eV": 3.96, "polarisation_of_plasmon_and_onset": "in the direction in which the crystal conducts best", "lowest_plasmon_eV": 13.73, "interband_onset_eV": null, "reflectance_percent": {"450 nm": 52, "550 nm": 54, "633 nm": 58, "650 nm": 59}, "permittivity_at_633_nm": {"ε1": -5.2, "ε2": 17}, "interband_ε2": {"0.5 eV": 46, "0.75 eV": 40, "1 eV": 28, "1.25 eV": 31, "1.5 eV": 28, "2 eV": 16, "3 eV": 10, "5 eV": 7.8}, "plasmonic_quality_−ε1/ε2_at_633_nm": 0.31, "colour_CIELAB": {"L*": 79, "a*": 2, "b*": 3, "C*": 3}, "sunlight_absorbed_by_an_opaque_piece_percent": 40, "daylight_through_a_10_nm_film_percent": 29, "width_of_hyperbolic_range_eV": 0.0, "absorption_of_a_small_sphere_in_water_um2_per_um3": {"400 to 700 nm": 20, "700 to 1350 nm": 5.0}, "mean_interband_ε2_from_800_to_2500_nm": 34}, "structure": {"cell": {"a": 7.982, "b": 4.318, "c": 5.571, "beta": 95.25}, "sites": [["Pd", "2a", 0, 0, 0], ["Pd", "2a", 0.077, 0, 0.5218], ["Pd", "2a", 0.3658, 0, 0.2545], ["Sn", "2a", 0.6905, 0, 0.2371], ["Sb", "2a", 0.3901, 0, 0.7423]], "relaxed_in": "r²SCAN", "starting_structure": "a calculated one from the Alexandria database"}, "ground_state": {"method": "r²SCAN", "program": "dft", "energy_above_hull_meV_per_atom": 78, "magnetic_order": "none"}, "notes_on_the_results": {"notes": ["The free electrons' plasma energy is 4.85 eV (5.4 along b, 5.1 perpendicular to the bc plane and 4.0 along c). The plasmon is given for light polarised in the direction in which the crystal conducts best. That polarisation's ε₁ first rises through zero at 4.08 eV, but with an ε₂ of 6.9 that is too damped to count as a plasmon. The lowest zero that is sharp, or has little loss, is the plasmon at 13.73 eV.", "Up to 8 eV, the mean ε₂ of the transitions between bands has a local peak of 47 at 0.6 eV. For light polarised in the direction in which the crystal conducts best, the ε₂ of the transitions between bands is already over 1 at 0.3 eV, the lowest energy that is looked at, so no onset is given. A clear window, in which it stays under 1 just above the plasmon, is looked for only where the plasmon lies under 5 eV.", "At 633 nm, depending on the polarisation, the reflectance runs from 54 to 63%, a contrast of 9 points.", "The absorption of a small sphere of it in water has no strong, clear peak between 0.5 and 5 eV, but rises to 58 μm² per μm³ by 5 eV. The sphere's plasmon needs ε₁ near −3.5 and a small ε₂.", "From 4.76 eV to 5.52 eV, ε₁ is negative for one polarisation and positive for another, and that is the widest of several such stretches. But to count as hyperbolic it has to be larger in size than ε₂ in both, and no such range is 0.05 eV wide. Within that stretch it comes nearest at 5.36 eV, where ε is −1.4 + 6.9i at 23° from a and 0.45 + 7.0i at 28° from c."]}, "run_times": {"this_property": ["r²SCAN single point with independent-particle optics (5 atoms, 640 k-points, 160-point k-mesh for the optics, 87 bands, k·p interpolation between the k-points): 94 s on 4 vCPUs (AMD EPYC)."]}}